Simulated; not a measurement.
{"formula": "Ca4LaO(BO3)3", "space_group": "Cm", "property": "the elastic constants, and the bulk, shear and Young's moduli", "method": {"name": "small strains, starting from the crystal as relaxed in rVV10", "program": "VASP 6.6.1", "run_in": "rVV10", "as_run": ["VASP strained the relaxed crystal, in rVV10."], "in_general": "The cell is strained slightly along each independent direction, its atoms are relaxed, and the elastic constants are read from the stresses, in the ground state's own method and magnetic order. The moduli are Hill's means for a dense polycrystal at 0 K. They say how a perfect crystal gives at first, and nothing of when it yields or breaks. Our DFT code, VASP or ABINIT gives the forces and stresses, and our own scripts fit the constants to them. Outside our DFT code they also relax the atoms, and they correct VASP's stress for its cutoff."}, "notes": ["VASP strained the relaxed crystal, in rVV10."], "values": {"bulk_modulus_in_GPa": 99, "shear_modulus_in_GPa": 40, "Young's_modulus_in_GPa": 105}, "structure": {"cell": {"a": 8.188, "b": 16.168, "c": 3.64, "beta": 101.25}, "sites": [["Ca", "4b", 0, 0.1144, 0], ["Ca", "4b", 0.1286, 0.3185, 0.336], ["La", "2a", 0.3541, 0, 0.6643], ["B", "2a", 0.7414, 0, 0.3758], ["B", "4b", 0.3126, 0.1961, 0.757], ["O", "2a", 0.172, 0, 0.0807], ["O", "2a", 0.5681, 0, 0.2751], ["O", "4b", 0.1593, 0.1694, 0.5578], ["O", "4b", 0.3223, 0.2709, 0.9459], ["O", "4b", 0.3259, 0.4252, 0.4254], ["O", "4b", 0.4553, 0.1485, 0.7614]], "relaxed_in": "rVV10", "starting_structure": "a measured one from the Crystallography Open Database"}, "notes_on_the_results": {"notes": ["Elastic constants in GPa (atoms relaxed under strains of about 1%, x along a and y in the plane of a and b): C₁₁ = 154, C₁₂ = 66.3, C₁₃ = 82.4, C₂₂ = 161, C₂₃ = 64.5, C₃₃ = 154, C₄₄ = 31.5, C₅₅ = 39.2, C₆₆ = 46.6, C₁₅ = −0.6, C₂₅ = 0.8, C₃₅ = 5.7, C₄₆ = 6.1.", "A polycrystal, by Hill's mean: bulk modulus 99.5 GPa, shear modulus 39.7 GPa, Young's modulus 105 GPa, Poisson's ratio 0.32."]}, "run_times": {"this_calculation": ["The learned potential PET-OMat, finite-difference Hessian to precondition DFT's relaxation, 9 runs (18 atoms): 17 to 25 s each on 4 vCPUs (AMD EPYC), summing to 3.1 min.", "VASP, rVV10 relaxation in a fixed cell for the elastic constants, 9 runs (18 atoms, 81 k-points): from 2.5 min (2 steps) to 6.7 min (4 steps) on 32 vCPUs, summing to 43 min.", "Together these used 23 vCPU-hours."]}}